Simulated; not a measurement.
{"property": "hyperfine couplings of a paramagnetic defect, as ESR and ENDOR would see them", "host": "β-Si₃N₄", "formula": "Si3N4", "defect": "an interstitial O", "symbol": "O_i", "charge": -1, "spin_S": "1/2", "method": "Every coupling is calculated by DFT, and not measured, in the plane-wave PAW program VASP 6.6.1 (a patched build), with the tensors as in Szász, Hornos, Marsman and Gali (Phys. Rev. B 88, 075202). Each is under its method's name: the screened hybrid HSE06; DD-PBE0, an unscreened hybrid with a share of 1/ε∞ = 0.248 of exact exchange (with ε∞ from r²SCAN in our DFT code); the meta-GGA r²SCAN; or the GGA PBEsol. With less exact exchange a trapped carrier tends to spread further. The cell has 168 sites, on r²SCAN's lattice from our DFT code, with the Γ point alone, a cutoff of 400 eV and the PAW files N, O and Si_GW. The starting structure and the spin came from an earlier search over sites, shapes and spins, in r²SCAN and HSE06 in our DFT code. HSE06 relaxed it at that spin, aiming at forces under 0.05 eV/Å. Each method was then made self-consistent at that one structure and spin, from HSE06's orbitals. The contact term includes VASP's perturbative term for the core's polarisation at N and O, which VASP finds with a GGA's potential in every method. It leaves out the frozen core's polarisation at Si. The calculation is scalar-relativistic, with no spin–orbit coupling, and so has no g shift and no orbital term. It has no vibrations either. Nuclear spins, moments and abundances are from EasySpin's table, after Stone (IAEA INDC(NDS)-0658 and 0650).", "lab_check": "For nuclei other than transition-metal guests' own, the method passed its check against 73 measured couplings of 45 centres: HSE06's median error in a coupling's size was 7%, with 65 within 30%. DD-PBE0's was 7%, r²SCAN's 10% and PBEsol's 19%. HSE06's median error in 16 measured quadrupole couplings' sizes was 8%, and 58 of 71 centres had the point group of their source's model. Signs weren't checked, and many of the measured values were read from abstracts or from others' tables. Another 8 measured centres have no finished calculation.", "known_error": "In tests in HSE06 on a few centres, the largest coupling of the atom with the most spin changed by up to 7% in a cell twice as large (5 centres, in SiC, AlN, Si₃N₄ and HfO₂), by up to 3% with a higher cutoff and finer grids (9 centres), and by under 1% when relaxed further (10). In the first two of those tests, weaker couplings changed by up to 11% and 6%. All of those were at the Γ point. For five more centres in smaller cells of InGaZnO₄, In₂O₃ and ZnO, three of them at a mean-value point, the higher cutoff and finer grids changed none by over 4%. In narrower gaps the spin reaches further, and the errors are larger: for Se⁺ in Si, in PBEsol, 512 sites on a mesh changed the nearest Si's coupling by about 20%, and a weaker one by over a factor of two. Each PAW file was tested on a few small radicals or free ions, against all-electron X2C in PySCF in the same functional, with the coupling's operator by our own code. Each isotope below has VASP's error in a for the worst test with s-like spin, and for the worst with pure p or d spin, whose a comes from polarisation alone, where there was such a test. Those errors are percentages of the all-electron HSE06 value, and a positive one lies on the side away from zero. With p or d spin, much of r²SCAN's and PBEsol's difference from HSE06 in a is this error in the core's treatment, so b and the atoms' spins compare the functionals more fairly. The field gradients weren't tested in that way. Quadrupole couplings of B, Zn, Ga, Ge and In may be somewhat off. Searching 61 defects again, with three times the random moves, found a lower state at 7 of their 183 stable charges (4%).", "definitions": "Couplings are for H = S·A·I, with the state's whole spin S, and include the sign of the isotope's magnetic moment. The isotropic part a is the contact term. The axial part b is half of the dipolar principal value of largest size, so an axial tensor has a + 2b along its axis and a − b across it. At g = 2, 28.0 MHz splits a line by 1 mT. Vzz is the electric field gradient's principal value of largest size, and η is |Vxx − Vyy|/|Vzz|. In the methods other than HSE06, b and Vzz are from the principal values whose axes lie nearest to HSE06's. An atom's spin is the net spin, in electrons, of all the space that is nearer to it than to any other atom, so a vacancy's is shared among its neighbours. The parts by angular momentum are those within its PAW sphere, which misses much of a diffuse orbital and can take in some of a neighbour's. Places are in Å from the defect's middle. They and the axes are in the Cartesian frame of the primitive cell below. A small v is a vacancy.", "notes": ["In the search this charge was never the lowest, at any Fermi level in the gap, so it would be seen only out of equilibrium, as after light or irradiation."], "structure_in_HSE06": {"in_words": "One O lies between the sites, with 1 Si at 1.76 Å and 1 N at 2.18 Å.", "atoms_as_element_x_y_z_spin": ["O 0.00 0.00 0.00 0.76", "Si 1.40 1.07 0.00 -0.01", "N 2.10 -0.58 0.00 0.18"]}, "spin_on_all_atoms_by_element": {"HSE06": {"N": 0.25, "O": 0.76, "Si": -0.02}, "DD-PBE0": {"N": 0.25, "O": 0.76, "Si": -0.01}, "r²SCAN": {"N": 0.28, "O": 0.73, "Si": -0.01}, "PBEsol": {"N": 0.33, "O": 0.67, "Si": 0.0}}, "isotopes": {"¹⁷O": {"I": "5/2", "γ/2π_MHz/T": -5.774, "Q_barn": -0.0256, "natural_abundance_percent": 0.038, "tests_on_radicals": {"with s-like spin": {"all_electron_a_in_HSE06_MHz": -275, "VASP's_error_percent": {"HSE06": 3, "r²SCAN": 15, "PBEsol": 6}}, "with pure p spin": {"all_electron_a_in_HSE06_MHz": -58.8, "VASP's_error_percent": {"HSE06": 5, "r²SCAN": 69, "PBEsol": 19}}, "VASP's_error_in_b_in_HSE06_percent": 2}}, "¹⁴N": {"I": "1", "γ/2π_MHz/T": 3.078, "Q_barn": 0.02044, "natural_abundance_percent": 99.632, "tests_on_radicals": {"with s-like spin": {"all_electron_a_in_HSE06_MHz": 127, "VASP's_error_percent": {"HSE06": 2, "r²SCAN": 13, "PBEsol": 5}}, "with pure p spin": {"all_electron_a_in_HSE06_MHz": 26.2, "VASP's_error_percent": {"HSE06": 6, "r²SCAN": 67, "PBEsol": 22}}, "VASP's_error_in_b_in_HSE06_percent": 3}}, "²⁹Si": {"I": "1/2", "γ/2π_MHz/T": -8.465, "natural_abundance_percent": 4.6832, "tests_on_radicals": {"with s-like spin": {"all_electron_a_in_HSE06_MHz": -416, "VASP's_error_percent": {"HSE06": 1, "r²SCAN": -5, "PBEsol": 2}}, "with pure p spin": {"all_electron_a_in_HSE06_MHz": -145, "VASP's_error_percent": {"HSE06": 3, "r²SCAN": -15, "PBEsol": 8}}, "VASP's_error_in_b_in_HSE06_percent": -1}}}, "about_the_shells": "No symmetry was imposed on the runs. The approximate point group has those of the crystal's operations that keep the nearby atoms within 0.07 Å (0.2 Å in a flexible network, if its bonds match), and the main spins and their couplings within 15%, in HSE06 or on a mesh if one was run. Spins and tensors are averaged over it, since the supercell and its k-point often have less symmetry than the defect. Where they split like nuclei by more than that, the group found is too low. A shell is the nuclei of one element that lie about as far from the defect's middle and whose principal values match within about 5% of the largest, by symmetry or by chance. Its values are their mean, and its place, neighbours and axis are those of one of them. Only the defect's own atoms, those with the most spin and the most strongly coupled are given, and none that lies nearly as close to the defect's image in the next cell. The values are for one frozen structure, whose spin can be gathered on fewer atoms than ESR finds. A real centre that hops or tunnels between like distortions shows their average, and one on another of the host's sites may differ.", "approximate_point_group": "Cs", "shells": [{"nucleus": "¹⁷O", "count": 1, "role": "the defect's own and the one with the most spin in HSE06", "place_Å": "0.00 0.00 0.00", "neighbours": "1 Si at 1.76 Å", "spin_on_each_atom": {"HSE06": 0.762, "DD-PBE0": 0.763, "r²SCAN": 0.733, "PBEsol": 0.668}, "spin_in_its_sphere_in_HSE06": {"s": 0.011, "p": 0.644}, "isotropic_a_MHz": {"HSE06": -44.0, "DD-PBE0": -43.3, "r²SCAN": -90.0, "PBEsol": -27.7}, "core's_part_of_a_in_HSE06_MHz": 104, "axial_b_MHz": {"HSE06": -121, "DD-PBE0": -121, "r²SCAN": -118, "PBEsol": -105}, "principal_values_in_HSE06_MHz": [-286, 77.6, 76.5], "axis_of_b_in_HSE06": "0.78 -0.63 0.00", "quadrupole_coupling_eQVzz/h_MHz": {"HSE06": -12.2, "DD-PBE0": -12.2, "r²SCAN": -11.5, "PBEsol": -10.0}, "η_in_HSE06": 0.47}, {"nucleus": "¹⁴N", "count": 1, "place_Å": "2.10 -0.58 0.00", "from_the_nearest_atom_with_the_most_spin_Å": 2.18, "neighbours": "3 Si at 1.72 to 1.79 Å", "spin_on_each_atom": {"HSE06": 0.181, "DD-PBE0": 0.181, "r²SCAN": 0.197, "PBEsol": 0.22}, "spin_in_its_sphere_in_HSE06": {"s": 0.006, "p": 0.133}, "isotropic_a_MHz": {"HSE06": 10.8, "DD-PBE0": 10.8, "r²SCAN": 15.1, "PBEsol": 7.67}, "core's_part_of_a_in_HSE06_MHz": -10.7, "axial_b_MHz": {"HSE06": 10.8, "DD-PBE0": 10.8, "r²SCAN": 11.7, "PBEsol": 12.3}, "principal_values_in_HSE06_MHz": [32.5, 0.09, -0.04], "axis_of_b_in_HSE06": "0.99 -0.17 0.00", "quadrupole_coupling_eQVzz/h_MHz": {"HSE06": -1.4, "DD-PBE0": -1.41, "r²SCAN": -1.28, "PBEsol": -0.92}, "η_in_HSE06": 0.35}, {"nucleus": "²⁹Si", "count": 1, "place_Å": "1.40 1.07 0.00", "from_the_nearest_atom_with_the_most_spin_Å": 1.76, "neighbours": "1 O at 1.76 Å and 4 N at 1.77 to 1.92 Å", "spin_on_each_atom": {"HSE06": -0.011, "DD-PBE0": -0.011, "r²SCAN": -0.011, "PBEsol": -0.008}, "spin_in_its_sphere_in_HSE06": {"s": -0.003, "p": -0.007, "d": -0.001}, "isotropic_a_MHz": {"HSE06": 28.5, "DD-PBE0": 28.5, "r²SCAN": 26.0, "PBEsol": 23.6}, "axial_b_MHz": {"HSE06": -0.51, "DD-PBE0": -0.52, "r²SCAN": -0.42, "PBEsol": -0.38}, "principal_values_in_HSE06_MHz": [29.1, 29.0, 27.5], "axis_of_b_in_HSE06": "0.98 0.21 0.00"}, {"nucleus": "¹⁴N", "count": 1, "place_Å": "-1.57 1.95 0.00", "from_the_nearest_atom_with_the_most_spin_Å": 2.5, "neighbours": "3 Si at 1.74 to 1.75 Å", "spin_on_each_atom": {"HSE06": 0.06, "DD-PBE0": 0.06, "r²SCAN": 0.068, "PBEsol": 0.078}, "spin_in_its_sphere_in_HSE06": {"s": 0.003, "p": 0.043}, "isotropic_a_MHz": {"HSE06": 6.2, "DD-PBE0": 6.16, "r²SCAN": 7.79, "PBEsol": 5.0}, "core's_part_of_a_in_HSE06_MHz": -3.46, "axial_b_MHz": {"HSE06": 3.69, "DD-PBE0": 3.68, "r²SCAN": 4.09, "PBEsol": 4.37}, "principal_values_in_HSE06_MHz": [13.6, 2.52, 2.5], "axis_of_b_in_HSE06": "-0.57 0.82 0.00", "quadrupole_coupling_eQVzz/h_MHz": {"HSE06": -2.36, "DD-PBE0": -2.37, "r²SCAN": -2.29, "PBEsol": -2.05}, "η_in_HSE06": 0.1}, {"nucleus": "²⁹Si", "count": 2, "place_Å": "1.91 -1.48 -1.46", "from_the_nearest_atom_with_the_most_spin_Å": 2.82, "neighbours": "4 N at 1.72 to 1.74 Å", "spin_on_each_atom": {"HSE06": -0.001, "DD-PBE0": -0.001, "r²SCAN": -0.001, "PBEsol": 0.001}, "spin_in_its_sphere_in_HSE06": {"p": -0.001}, "isotropic_a_MHz": {"HSE06": 2.51, "DD-PBE0": 2.46, "r²SCAN": 3.23, "PBEsol": 2.45}, "axial_b_MHz": {"HSE06": -0.82, "DD-PBE0": -0.82, "r²SCAN": -0.84, "PBEsol": -0.89}, "principal_values_in_HSE06_MHz": [3.37, 3.28, 0.87], "axis_of_b_in_HSE06": "0.72 -0.32 -0.61"}, {"nucleus": "²⁹Si", "count": 1, "place_Å": "-2.93 0.86 0.00", "from_the_nearest_atom_with_the_most_spin_Å": 3.06, "neighbours": "4 N at 1.74 Å", "spin_on_each_atom": {"HSE06": -0.001, "DD-PBE0": -0.001, "r²SCAN": -0.001, "PBEsol": 0.0}, "spin_in_its_sphere_in_HSE06": {"p": -0.001}, "isotropic_a_MHz": {"HSE06": -0.89, "DD-PBE0": -0.92, "r²SCAN": -0.97, "PBEsol": -1.54}, "axial_b_MHz": {"HSE06": -0.53, "DD-PBE0": -0.53, "r²SCAN": -0.54, "PBEsol": -0.53}, "principal_values_in_HSE06_MHz": [-1.95, -0.39, -0.34], "axis_of_b_in_HSE06": "0.98 -0.18 0.00"}, {"nucleus": "¹⁴N", "count": 2, "place_Å": "0.87 1.82 1.52", "from_the_nearest_atom_with_the_most_spin_Å": 2.52, "neighbours": "3 Si at 1.70 to 1.77 Å", "spin_on_each_atom": {"HSE06": -0.001, "DD-PBE0": -0.001, "r²SCAN": -0.002, "PBEsol": 0.0}, "isotropic_a_MHz": {"HSE06": -1.35, "DD-PBE0": -1.35, "r²SCAN": -1.47, "PBEsol": -1.37}, "core's_part_of_a_in_HSE06_MHz": -0.02, "axial_b_MHz": {"HSE06": 0.3, "DD-PBE0": 0.3, "r²SCAN": 0.29, "PBEsol": 0.32}, "principal_values_in_HSE06_MHz": [-1.68, -1.64, -0.74], "axis_of_b_in_HSE06": "0.36 0.75 0.56", "quadrupole_coupling_eQVzz/h_MHz": {"HSE06": -2.57, "DD-PBE0": -2.58, "r²SCAN": -2.54, "PBEsol": -2.4}, "η_in_HSE06": 0.12}, {"nucleus": "¹⁴N", "count": 2, "place_Å": "0.51 -2.50 1.46", "from_the_nearest_atom_with_the_most_spin_Å": 2.94, "neighbours": "3 Si at 1.73 to 1.74 Å", "spin_on_each_atom": {"HSE06": 0.0, "DD-PBE0": 0.0, "r²SCAN": 0.0, "PBEsol": 0.001}, "isotropic_a_MHz": {"HSE06": -1.09, "DD-PBE0": -1.09, "r²SCAN": -1.09, "PBEsol": -0.85}, "core's_part_of_a_in_HSE06_MHz": -0.05, "axial_b_MHz": {"HSE06": 0.19, "DD-PBE0": 0.19, "r²SCAN": 0.18, "PBEsol": 0.18}, "principal_values_in_HSE06_MHz": [-1.36, -1.2, -0.71], "axis_of_b_in_HSE06": "-0.53 0.73 -0.42", "quadrupole_coupling_eQVzz/h_MHz": {"HSE06": -2.53, "DD-PBE0": -2.54, "r²SCAN": -2.49, "PBEsol": -2.38}, "η_in_HSE06": 0.05}], "agreement_between_methods": {"about": "Each is against HSE06. The overlap is 1 − Σ|s − s′|/Σ(|s| + |s′|) over all atoms, and is 1 where their spins are the same. The counts and the mean are over the shells above that have a principal value of 5 MHz or more in HSE06, and the mean is of the changes' sizes, in the principal value whose axis lies nearest to that of HSE06's largest. DD-PBE0 has nearly HSE06's share of exact exchange in this host, so their agreement is little test.", "DD-PBE0": {"overlap_of_the_atoms'_spins": 1.0, "shells_with_the_same_sign_of_a": "4 of 4", "same_strongest_shell": true, "mean_change_in_the_largest_principal_value_percent": 0}, "r²SCAN": {"overlap_of_the_atoms'_spins": 0.97, "shells_with_the_same_sign_of_a": "4 of 4", "same_strongest_shell": true, "mean_change_in_the_largest_principal_value_percent": 15}, "PBEsol": {"overlap_of_the_atoms'_spins": 0.91, "shells_with_the_same_sign_of_a": "4 of 4", "same_strongest_shell": true, "mean_change_in_the_largest_principal_value_percent": 10}}, "host_crystal": {"space_group": "P6_3/m", "primitive_cell_Å": ["0.0000 0.0000 -2.9061", "3.8027 -6.5865 0.0000", "-7.6055 0.0000 0.0000"], "supercell_matrix": [[0, 2, 1], [0, 1, -1], [-4, -1, 0]], "nearest_image_Å": 13.2}, "run_times": ["a rough start in PBEsol or PBEsol+U, an HSE06 relaxation, and the couplings in HSE06 and then in the three other methods, in VASP (169 atoms): 4,202 s on 16 vCPUs (AMD EPYC)."]}